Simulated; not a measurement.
{"formula": "C13H11N3O2S", "space_group": "P-1", "property": "relaxed structure and formation energy", "method": {"name": "r²SCAN+rVV10", "program": "dft", "known_error": "On molecular and organic crystals with hydrogen in our tests, none with a Hubbard U, it put 14 formation energies 0.1 eV per atom below their measured enthalpies, and made volumes 5% too small, on average. Its competing phases and elements may have used any of our builds. Put on one zero, their energies agreed within 0.13 meV per atom in nine of ten, but about one magnetic run in fifty ended in another state."}, "notes": ["The hull is built from a list of measured and predicted phases of these elements, in the same method. Most of those were relaxed by a learned potential and then loosely by DFT, which in a few left the potential's cell as it was.", "The formation energy leaves out zero-point energy, which matters with so much hydrogen.", "The cohesive energy is relative to free atoms, and not to free molecules.", "An organic compound can lie far above the hull and still keep, since its bonds change only over high barriers.", "The groups are judged by their atoms' distances, and leave out bonds to metals.", "A label such as C1 counts that element's sites, in the structure's order.", "The formation energy is relative to graphite, H₂ molecules, O₂ molecules, N₂ molecules and orthorhombic S₈.", "Our list of phases has no other structure of this formula, so none was compared.", "In a crystal of molecules, the gap in r²SCAN+rVV10 was typically 35 to 45% narrower than by G₀W₀ in our tests."], "values": {"formation_energy_eV_per_atom": -0.061, "energy_above_hull_meV_per_atom": 292, "cohesive_energy_eV_per_atom": 5.03, "band_gap_eV": 3.27, "gap_is_direct": false, "least_direct_gap_eV": 3.33, "density_g_per_cm3": 1.54, "volume_Å3_per_atom": 9.81, "magnetic_order": "none", "covalent_groups_of_non_metals_per_formula_unit": {"C13H11N3O2S": 1}, "dimensions_of_bonding": 0, "is_polar": false, "nearest_neighbours_Å": {"C–H": 1.08, "N–N": 1.28, "C–N": 1.37, "C–C": 1.38, "O–S": 1.43}, "neighbours": {"C1, C2, C4, C5, C8, C10, C12 and C13": "1 H at 1.08 Å and 2 C at 1.38 to 1.41 Å (C–C–C 116 to 122°)", "C3": "3 C (2 at 1.40 and 1 at 1.50 Å)", "C6": "2 C at 1.39 Å (121° apart) and 1 S at 1.74 Å", "C7 and C11": "1 N at 1.37 to 1.38 Å and 2 C at 1.39 to 1.40 Å", "C9": "3 H at 1.09 Å and 1 C at 1.50 Å", "H1, H2, H3, H4, H5, H6, H7, H8, H9, H10 and H11": "1 C at 1.08 to 1.09 Å", "O1 and O2": "1 S at 1.43 Å", "N1": "1 N at 1.28 Å and 1 C at 1.38 Å (N–N–C 109°)", "N2": "2 N at 1.28 and 1.38 Å (108° apart)", "N3": "1 C at 1.37 Å, 1 N at 1.38 Å (C–N–N 110°) and 1 S at 1.70 Å", "S": "2 O at 1.43 Å (122° apart), 1 N at 1.70 Å and 1 C at 1.74 Å"}, "lowest_mixture_of_other_formulas": [{"formula": "C", "share_of_atoms": 0.417}, {"formula": "(NH4)2S", "space_group": "Fm-3m", "share_of_atoms": 0.275, "formation_energy_eV_per_atom": -0.377, "structure_is_from": "OQMD"}, {"formula": "NH4CH2O2N", "space_group": "Ibam", "share_of_atoms": 0.183, "formation_energy_eV_per_atom": -0.731, "structure_is_from": "the Materials Project"}, {"formula": "(NH4)2SO4", "space_group": "Pna2_1", "share_of_atoms": 0.125, "formation_energy_eV_per_atom": -0.92, "structure_is_from": "the Materials Project"}], "energy_above_that_mixture_meV_per_atom": 292}, "structure": {"cell": {"a": 7.138, "b": 9.126, "c": 9.802, "alpha": 99.21, "beta": 104.93, "gamma": 101.73}, "sites": [["C", "2i", 0.0587, 0.0889, 0.2484], ["C", "2i", 0.0673, 0.3024, 0.4895], ["C", "2i", 0.0853, 0.8344, 0.5614], ["C", "2i", 0.0881, 0.9392, 0.6832], ["C", "2i", 0.1719, 0.6219, 0.9006], ["C", "2i", 0.2098, 0.2251, 0.3025], ["C", "2i", 0.2009, 0.4873, 0.9433], ["C", "2i", 0.2144, 0.3335, 0.4219], ["C", "2i", 0.2402, 0.8668, 0.485], ["C", "2i", 0.256, 0.7575, 0.0043], ["C", "2i", 0.3124, 0.4914, 0.0853], ["C", "2i", 0.3656, 0.7597, 0.1466], ["C", "2i", 0.3973, 0.6278, 0.1906], ["H", "2i", 0.0566, 0.0047, 0.1562], ["H", "2i", 0.0731, 0.3839, 0.585], ["H", "2i", 0.0902, 0.6193, 0.7902], ["H", "2i", 0.1715, 0.8293, 0.368], ["H", "2i", 0.2044, 0.0462, 0.7247], ["H", "2i", 0.2419, 0.8656, 0.9764], ["H", "2i", 0.3318, 0.4393, 0.4627], ["H", "2i", 0.3164, 0.9888, 0.5124], ["H", "2i", 0.3528, 0.8029, 0.5152], ["H", "2i", 0.4282, 0.8696, 0.2231], ["H", "2i", 0.4858, 0.6308, 0.2992], ["O", "2i", 0.426, 0.1157, 0.1556], ["O", "2i", 0.4332, 0.6218, 0.6818], ["N", "2i", 0.1364, 0.3371, 0.8658], ["N", "2i", 0.1985, 0.2498, 0.9477], ["N", "2i", 0.3101, 0.34, 0.0825], ["S", "2i", 0.4009, 0.2585, 0.2218]], "relaxed_in": "r²SCAN+rVV10", "before_relaxation": {"source": "a measured one from the Crystallography Open Database", "space_group": "P-1", "cell": {"a": 7.421, "b": 9.218, "c": 9.782, "alpha": 98.61, "beta": 104.25, "gamma": 102.68}, "sites": [["C", "2i", 0.0533, 0.093, 0.2491], ["C", "2i", 0.0642, 0.3026, 0.4895], ["C", "2i", 0.0868, 0.8303, 0.562], ["C", "2i", 0.0907, 0.9334, 0.6831], ["C", "2i", 0.1772, 0.6186, 0.9004], ["C", "2i", 0.2022, 0.226, 0.3036], ["C", "2i", 0.202, 0.4848, 0.9448], ["C", "2i", 0.209, 0.3325, 0.4231], ["C", "2i", 0.2412, 0.8617, 0.4867], ["C", "2i", 0.2647, 0.7532, 0.0006], ["C", "2i", 0.3129, 0.4896, 0.0838], ["C", "2i", 0.3747, 0.7563, 0.141], ["C", "2i", 0.403, 0.6258, 0.1861], ["H", "2i", 0.0501, 0.0215, 0.1672], ["H", "2i", 0.0679, 0.374, 0.5716], ["H", "2i", 0.1032, 0.6164, 0.8054], ["H", "2i", 0.1814, 0.8363, 0.382], ["H", "2i", 0.1941, 0.0235, 0.72], ["H", "2i", 0.2507, 0.8462, 0.9744], ["H", "2i", 0.3108, 0.4238, 0.4583], ["H", "2i", 0.3119, 0.9697, 0.5173], ["H", "2i", 0.3307, 0.7995, 0.512], ["H", "2i", 0.4315, 0.8516, 0.2073], ["H", "2i", 0.4789, 0.6286, 0.2805], ["O", "2i", 0.4095, 0.1163, 0.1583], ["O", "2i", 0.4514, 0.6251, 0.6826], ["N", "2i", 0.1316, 0.3345, 0.8693], ["N", "2i", 0.1907, 0.2474, 0.9516], ["N", "2i", 0.3064, 0.3387, 0.084], ["S", "2i", 0.3884, 0.2581, 0.2225]]}}, "measured": ["Measured at 120 K: a = 7.421 Å, b = 9.218 Å, c = 9.782 Å, α = 98.61°, β = 104.25° and γ = 102.68° (Acta Crystallographica E, 2005; COD 2206742). The relaxed volume is 4.7% smaller. In the measured cell, the relaxed fractional coordinates put every atom but H within 0.14 Å of its measured place, and every H within 0.22 Å. A measured place of H is often rough, above all where it was found with X-rays, which hardly see H and put it too near the atom that it is bonded to."], "notes_on_the_results": {"notes": ["DFT reaches this structure both by itself and after a learned potential has taken the relaxation's first steps. No distortion of lower symmetry was looked for, except any that an order of spins or orbitals brings, so the crystal may be unstable against one.", "The strongest bonds, judged by their lengths, form separate C₁₃H₁₁O₂N₃S groups, and the shortest contact between those is H–H at 2.30 Å. Between atoms other than H it is C–O at 3.16 Å.", "No moments survive from a start with parallel spins.", "The band gap is indirect, from the zone-boundary point k = (0.5, −0.5, 0) to the zone-boundary point k = (0, 0, 0.5). The least direct gap lies at the zone-boundary point k = (0.5, 0, 0). Here k is in the reciprocal axes of the conventional cell."]}, "run_times": {"relaxation_and_ground_state": ["The learned potential PET-MAD, first guess at the structure, which DFT may not use (60 atoms): 49 s on 4 vCPUs (Intel Xeon).", "r²SCAN+rVV10 single point, 2 runs (60 atoms, 18 k-points, spin-polarised): 25 to 33 s each on 16 vCPUs (Intel Xeon).", "r²SCAN+rVV10 relaxation, 4 runs (60 atoms): from 14 s (24 k-points, 2 steps) to 39 s (18 k-points, 19 steps) on 16 vCPUs, summing to 1.8 min.", "r²SCAN+rVV10 single point with band energies, 3 runs (60 atoms, 24 k-points): from 13 s (bands at 67 k-points) to 49 s (bands at 76 k-points) on 16 vCPUs, summing to 83 s.", "Together these used 69 vCPU-minutes."]}}